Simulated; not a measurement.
{"material": "amorphous Si₀.₉Pr₀.₁O₁.₉₅ on GaN", "family": "amorphous insulators on GaN and silicon carbide", "design": {"channel": "GaN", "host": "Si", "guest": "Pr", "share": 0.1, "nitrogen": 0}, "what": "one periodic stack of amorphous Si₀.₉Pr₀.₁O₁.₉₅ and GaN(0001), with two interfaces", "formula": "Ga120Pr4H18N120O87Si36", "method": "Quenched from the melt with the learned potential PET-MAD, and partly relaxed in r²SCAN (our DFT code) with the channel's inner planes held. The barriers use this stack's line-up, HSE06 edges for the channel, and dielectric-dependent PBE0 edges for the vibrating glass. The channel is two mirrored halves, whose backs are capped with hydrogen and face each other across a gap.", "check_against_measurements": {"summary": "Barriers for holes were compared with 18 photoemission values from three groups, mostly of simple oxides on GaN. A change of insulator within one group's values was 0.63 eV off, against 1.03 eV for predicting no change, but among the metal oxides alone it was hardly better than predicting no change. Barriers for electrons failed the same check (1.6 eV off, no better than no change), and oxynitrides, the interface's own dipole and the other properties are unchecked.", "properties": {"barrier for holes": {"bar": "missed, with an error in a change of 0.63 eV, where 0.5 was allowed and predicting no change gives 1.03", "least_change_taken_as_resolved": "0.65 eV"}}, "failed": {"barrier for electrons": "an error in a change of 1.63 eV, against a bar of 0.50 and 1.60 for predicting no change"}}, "known_limit": "Against 12 measured cases on GaN and SiC, ten of this method's conduction edges were within about 0.8 eV, as often high as low. MgO's was about 3 eV too low, and that of an oxide of Al and Ti 1.5 eV too high. So a change in the barrier for electrons between insulators was no better than predicting none. Where our DFT code holds a lanthanide's 4f shell in the core, it uses pslibrary's PAW files with an added f projector. That projector was set by agreement with VASP, so a repeat in VASP isn't wholly independent.", "caveats": ["The learned potential treated Pr as La. DFT has Pr with its 4f shell in the core, so the edges leave out any 4f levels.", "By our own rule, a cell is partly crystallised if its cations' strongest Bragg peak is over half a perfect crystal's. Glassy ones have 0.15 to 0.4 of it, and some lie between.", "The hybrid's gaps of these glasses can miss those of real films by about 2 eV either way. Silica's is 9.9 eV against a measured 8.9 (Afanas'ev and Stesmans, 2000), and MgO's barriers on GaN are 2.3 eV for holes and 0.1 for electrons, against a measured 1.2 and 2.8 (Supardan and colleagues, 2019)."], "against_photoemission": "This very pair wasn't compared. In the check's SiO₂ on GaN, the barrier for holes is within 0.1 eV of the median of 2 series of measurements (whose values span 1.2 eV). This design may miss by another amount.", "quench_ps": 13.8, "partly_crystallised": false, "strongest_bragg_peak_of_the_cations": 0.178, "barriers_ev": {"electrons": 4.05, "holes": 1.668}, "r2scan_gap_at_one_k_point_ev": 2.03, "largest_force_left_ev_angstrom": 0.022, "structure_from_learned_potential": {"lattice_angstrom": [[9.567, 5.524, 0.0], [-9.567, 5.524, 0.0], [0.0, 0.0, 47.096]], "sites_fractional": [["Ga", 0.0037, 0.5019, 0.5976], ["Ga", 0.1697, 0.8307, 0.5945], ["Ga", 0.9975, 0.9938, 0.594], ["Ga", 0.1659, 0.3283, 0.597], ["Ga", 0.3345, 0.666, 0.5944], ["Ga", 0.3302, 0.1586, 0.5983], ["Ga", 0.4982, 0.4969, 0.589], ["Ga", 0.669, 0.8304, 0.592], ["Ga", 0.5094, 0.9985, 0.5941], ["Ga", 0.6646, 0.3336, 0.6001], ["Ga", 0.8369, 0.663, 0.5947], ["Ga", 0.8389, 0.1735, 0.5934], ["N", 0.1694, 0.6648, 0.5814], ["N", 0.3415, 0.9994, 0.5823], ["N", 0.1665, 0.16, 0.5823], ["N", 0.332, 0.4974, 0.5817], ["N", 0.5034, 0.8316, 0.5804], ["N", 0.4965, 0.3281, 0.5836], ["N", 0.667, 0.6629, 0.5807], ["N", 0.8321, 0.0004, 0.5811], ["N", 0.667, 0.1711, 0.5826], ["N", 0.8313, 0.4936, 0.5834], ["N", 0.0017, 0.8295, 0.5809], ["N", 0.0064, 0.3389, 0.5817], ["Ga", 0.1662, 0.666, 0.5405], ["Ga", 0.3343, 0.0002, 0.5409], ["Ga", 0.1673, 0.1661, 0.5411], ["Ga", 0.3313, 0.4992, 0.5399], ["Ga", 0.4998, 0.8333, 0.5395], ["Ga", 0.4997, 0.3301, 0.5409], ["Ga", 0.6679, 0.6669, 0.5391], ["Ga", 0.8338, 0.0009, 0.5398], ["Ga", 0.6664, 0.168, 0.5409], ["Ga", 0.8331, 0.498, 0.5416], ["Ga", 0.0006, 0.8331, 0.5401], ["Ga", 0.0018, 0.3354, 0.5407], ["N", 0.0, 0.5, 0.527], ["N", 0.1667, 0.8333, 0.527], ["N", 0.0, 0.0, 0.527], ["N", 0.1667, 0.3333, 0.527], ["N", 0.3333, 0.6667, 0.527], ["N", 0.3333, 0.1667, 0.527], ["N", 0.5, 0.5, 0.527], ["N", 0.6667, 0.8333, 0.527], ["N", 0.5, 0.0, 0.527], ["N", 0.6667, 0.3333, 0.527], ["N", 0.8333, 0.6667, 0.527], ["N", 0.8333, 0.1667, 0.527], ["Ga", 0.0, 0.5, 0.4855], ["Ga", 0.1667, 0.8333, 0.4855], ["Ga", 0.0, 0.0, 0.4855], ["Ga", 0.1667, 0.3333, 0.4855], ["Ga", 0.3333, 0.6667, 0.4855], ["Ga", 0.3333, 0.1667, 0.4855], ["Ga", 0.5, 0.5, 0.4855], ["Ga", 0.6667, 0.8333, 0.4855], ["Ga", 0.5, 0.0, 0.4855], ["Ga", 0.6667, 0.3333, 0.4855], ["Ga", 0.8333, 0.6667, 0.4855], ["Ga", 0.8333, 0.1667, 0.4855], ["N", 0.1667, 0.6667, 0.4719], ["N", 0.3333, 1.0, 0.4719], ["N", 0.1667, 0.1667, 0.4719], ["N", 0.3333, 0.5, 0.4719], ["N", 0.5, 0.8333, 0.4719], ["N", 0.5, 0.3333, 0.4719], ["N", 0.6667, 0.6667, 0.4719], ["N", 0.8333, 1.0, 0.4719], ["N", 0.6667, 0.1667, 0.4719], ["N", 0.8333, 0.5, 0.4719], ["N", 0.0, 0.8333, 0.4719], ["N", 1.0, 0.3333, 0.4719], ["Ga", 0.1667, 0.6667, 0.4303], ["Ga", 0.3333, 1.0, 0.4303], ["Ga", 0.1667, 0.1667, 0.4303], ["Ga", 0.3333, 0.5, 0.4303], ["Ga", 0.5, 0.8333, 0.4303], ["Ga", 0.5, 0.3333, 0.4303], ["Ga", 0.6667, 0.6667, 0.4303], ["Ga", 0.8333, 1.0, 0.4303], ["Ga", 0.6667, 0.1667, 0.4303], ["Ga", 0.8333, 0.5, 0.4303], ["Ga", 0.0, 0.8333, 0.4303], ["Ga", 1.0, 0.3333, 0.4303], ["N", 0.0, 0.5, 0.4167], ["N", 0.1667, 0.8333, 0.4167], ["N", 0.0, 0.0, 0.4167], ["N", 0.1667, 0.3333, 0.4167], ["N", 0.3333, 0.6667, 0.4167], ["N", 0.3333, 0.1667, 0.4167], ["N", 0.5, 0.5, 0.4167], ["N", 0.6667, 0.8333, 0.4167], ["N", 0.5, 0.0, 0.4167], ["N", 0.6667, 0.3333, 0.4167], ["N", 0.8333, 0.6667, 0.4167], ["N", 0.8333, 0.1667, 0.4167], ["Ga", 0.0, 0.5, 0.3752], ["Ga", 0.1667, 0.8333, 0.3752], ["Ga", 0.0, 0.0, 0.3752], ["Ga", 0.1667, 0.3333, 0.3752], ["Ga", 0.3333, 0.6667, 0.3752], ["Ga", 0.3333, 0.1667, 0.3752], ["Ga", 0.5, 0.5, 0.3752], ["Ga", 0.6667, 0.8333, 0.3752], ["Ga", 0.5, 0.0, 0.3752], ["Ga", 0.6667, 0.3333, 0.3752], ["Ga", 0.8333, 0.6667, 0.3752], ["Ga", 0.8333, 0.1667, 0.3752], ["N", 0.1667, 0.6667, 0.3616], ["N", 0.3333, 1.0, 0.3616], ["N", 0.1667, 0.1667, 0.3616], ["N", 0.3333, 0.5, 0.3616], ["N", 0.5, 0.8333, 0.3616], ["N", 0.5, 0.3333, 0.3616], ["N", 0.6667, 0.6667, 0.3616], ["N", 0.8333, 1.0, 0.3616], ["N", 0.6667, 0.1667, 0.3616], ["N", 0.8333, 0.5, 0.3616], ["N", 0.0, 0.8333, 0.3616], ["N", 1.0, 0.3333, 0.3616], ["H", 0.3333, 1.0, 0.3399], ["H", 0.1667, 0.1667, 0.3399], ["H", 0.3333, 0.5, 0.3399], ["H", 0.5, 0.8333, 0.3399], ["H", 0.6667, 0.6667, 0.3399], ["H", 0.6667, 0.1667, 0.3399], ["H", 0.8333, 0.5, 0.3399], ["H", 0.0, 0.8333, 0.3399], ["H", 1.0, 0.3333, 0.3399], ["Ga", 0.001, 0.5004, 0.0039], ["Ga", 0.1675, 0.8277, 0.9983], ["Ga", 0.9972, 0.9995, 0.9989], ["Ga", 0.1505, 0.3192, 0.0026], ["Ga", 0.3292, 0.6592, 0.0027], ["Ga", 0.3249, 0.1668, 0.9978], ["Ga", 0.4964, 0.501, 0.0008], ["Ga", 0.6656, 0.8348, 0.001], ["Ga", 0.5003, 0.9972, 0.9988], ["Ga", 0.6663, 0.3349, 0.0018], ["Ga", 0.8304, 0.666, 0.9999], ["Ga", 0.8317, 0.1725, 0.9985], ["N", 0.1702, 0.6684, 0.0159], ["N", 0.3333, 0.0013, 0.0106], ["N", 0.1627, 0.1579, 0.0155], ["N", 0.3239, 0.4897, 0.0137], ["N", 0.4965, 0.8279, 0.0134], ["N", 0.4953, 0.3325, 0.0124], ["N", 0.6626, 0.6674, 0.0141], ["N", 0.8304, 0.0031, 0.0125], ["N", 0.6612, 0.1644, 0.0139], ["N", 0.8329, 0.5028, 0.0145], ["N", 0.0016, 0.831, 0.0127], ["N", 0.9924, 0.3303, 0.0159], ["Ga", 0.1673, 0.6678, 0.0563], ["Ga", 0.3332, 0.0004, 0.0536], ["Ga", 0.1664, 0.1645, 0.0558], ["Ga", 0.3319, 0.4982, 0.0555], ["Ga", 0.5, 0.8332, 0.0554], ["Ga", 0.4986, 0.3324, 0.0547], ["Ga", 0.6666, 0.667, 0.0554], ["Ga", 0.8341, 0.0015, 0.0546], ["Ga", 0.6664, 0.1661, 0.055], ["Ga", 0.8333, 0.5009, 0.0557], ["Ga", 0.0009, 0.8332, 0.0543], ["Ga", 0.9985, 0.3322, 0.0562], ["N", 0.0, 0.5, 0.0687], ["N", 0.1667, 0.8333, 0.0687], ["N", 0.0, 0.0, 0.0687], ["N", 0.1667, 0.3333, 0.0687], ["N", 0.3333, 0.6667, 0.0687], ["N", 0.3333, 0.1667, 0.0687], ["N", 0.5, 0.5, 0.0687], ["N", 0.6667, 0.8333, 0.0687], ["N", 0.5, 0.0, 0.0687], ["N", 0.6667, 0.3333, 0.0687], ["N", 0.8333, 0.6667, 0.0687], ["N", 0.8333, 0.1667, 0.0687], ["Ga", 0.0, 0.5, 0.1103], ["Ga", 0.1667, 0.8333, 0.1103], ["Ga", 0.0, 0.0, 0.1103], ["Ga", 0.1667, 0.3333, 0.1103], ["Ga", 0.3333, 0.6667, 0.1103], ["Ga", 0.3333, 0.1667, 0.1103], ["Ga", 0.5, 0.5, 0.1103], ["Ga", 0.6667, 0.8333, 0.1103], ["Ga", 0.5, 0.0, 0.1103], ["Ga", 0.6667, 0.3333, 0.1103], ["Ga", 0.8333, 0.6667, 0.1103], ["Ga", 0.8333, 0.1667, 0.1103], ["N", 0.1667, 0.6667, 0.1239], ["N", 0.3333, 1.0, 0.1239], ["N", 0.1667, 0.1667, 0.1239], ["N", 0.3333, 0.5, 0.1239], ["N", 0.5, 0.8333, 0.1239], ["N", 0.5, 0.3333, 0.1239], ["N", 0.6667, 0.6667, 0.1239], ["N", 0.8333, 1.0, 0.1239], ["N", 0.6667, 0.1667, 0.1239], ["N", 0.8333, 0.5, 0.1239], ["N", 0.0, 0.8333, 0.1239], ["N", 1.0, 0.3333, 0.1239], ["Ga", 0.1667, 0.6667, 0.1654], ["Ga", 0.3333, 1.0, 0.1654], ["Ga", 0.1667, 0.1667, 0.1654], ["Ga", 0.3333, 0.5, 0.1654], ["Ga", 0.5, 0.8333, 0.1654], ["Ga", 0.5, 0.3333, 0.1654], ["Ga", 0.6667, 0.6667, 0.1654], ["Ga", 0.8333, 1.0, 0.1654], ["Ga", 0.6667, 0.1667, 0.1654], ["Ga", 0.8333, 0.5, 0.1654], ["Ga", 0.0, 0.8333, 0.1654], ["Ga", 1.0, 0.3333, 0.1654], ["N", 0.0, 0.5, 0.179], ["N", 0.1667, 0.8333, 0.179], ["N", 0.0, 0.0, 0.179], ["N", 0.1667, 0.3333, 0.179], ["N", 0.3333, 0.6667, 0.179], ["N", 0.3333, 0.1667, 0.179], ["N", 0.5, 0.5, 0.179], ["N", 0.6667, 0.8333, 0.179], ["N", 0.5, 0.0, 0.179], ["N", 0.6667, 0.3333, 0.179], ["N", 0.8333, 0.6667, 0.179], ["N", 0.8333, 0.1667, 0.179], ["Ga", 0.0, 0.5, 0.2206], ["Ga", 0.1667, 0.8333, 0.2206], ["Ga", 0.0, 0.0, 0.2206], ["Ga", 0.1667, 0.3333, 0.2206], ["Ga", 0.3333, 0.6667, 0.2206], ["Ga", 0.3333, 0.1667, 0.2206], ["Ga", 0.5, 0.5, 0.2206], ["Ga", 0.6667, 0.8333, 0.2206], ["Ga", 0.5, 0.0, 0.2206], ["Ga", 0.6667, 0.3333, 0.2206], ["Ga", 0.8333, 0.6667, 0.2206], ["Ga", 0.8333, 0.1667, 0.2206], ["N", 0.1667, 0.6667, 0.2342], ["N", 0.3333, 1.0, 0.2342], ["N", 0.1667, 0.1667, 0.2342], ["N", 0.3333, 0.5, 0.2342], ["N", 0.5, 0.8333, 0.2342], ["N", 0.5, 0.3333, 0.2342], ["N", 0.6667, 0.6667, 0.2342], ["N", 0.8333, 1.0, 0.2342], ["N", 0.6667, 0.1667, 0.2342], ["N", 0.8333, 0.5, 0.2342], ["N", 0.0, 0.8333, 0.2342], ["N", 1.0, 0.3333, 0.2342], ["H", 0.3333, 1.0, 0.2558], ["H", 0.1667, 0.1667, 0.2558], ["H", 0.3333, 0.5, 0.2558], ["H", 0.5, 0.8333, 0.2558], ["H", 0.6667, 0.6667, 0.2558], ["H", 0.6667, 0.1667, 0.2558], ["H", 0.8333, 0.5, 0.2558], ["H", 0.0, 0.8333, 0.2558], ["H", 1.0, 0.3333, 0.2558], ["O", 0.0187, 0.7001, 0.6829], ["O", 0.2985, 0.525, 0.7166], ["O", 0.1826, 0.2543, 0.7073], ["O", 0.9274, 0.4948, 0.7868], ["O", 0.1609, 0.9941, 0.8816], ["Si", 0.9962, 0.5558, 0.6674], ["O", 0.0901, 0.532, 0.742], ["O", 0.0184, 0.8926, 0.722], ["O", 0.194, 0.7873, 0.9612], ["O", 0.2554, 0.38, 0.9334], ["O", 0.838, 0.4406, 0.6734], ["Pr", 0.9374, 0.373, 0.8322], ["O", 0.185, 0.8446, 0.6323], ["O", 0.1339, 0.5986, 0.8334], ["Si", 0.547, 0.4729, 0.7579], ["O", 0.8267, 0.3511, 0.7358], ["Si", 0.5252, 0.8091, 0.6462], ["Si", 0.4062, 0.872, 0.6952], ["Si", 0.004, 0.505, 0.9008], ["O", 0.9172, 0.9876, 0.8747], ["Si", 0.6708, 0.3299, 0.732], ["O", 0.3085, 0.9676, 0.7501], ["O", 0.2243, 0.8519, 0.8029], ["O", 0.7905, 0.6746, 0.9623], ["O", 0.3612, 0.9559, 0.6735], ["O", 0.3569, 0.2841, 0.8323], ["O", 0.566, 0.1893, 0.7502], ["O", 0.0198, 0.0979, 0.7566], ["Si", 0.5931, 0.9154, 0.9386], ["Si", 0.7091, 0.7538, 0.7805], ["O", 0.4993, 0.8146, 0.6791], ["O", 0.9417, 0.9574, 0.6315], ["Si", 0.0799, 0.0843, 0.8845], ["Si", 0.1678, 0.6385, 0.9504], ["O", 0.4765, 0.7952, 0.9181], ["O", 0.96, 0.9478, 0.9613], ["Si", 0.4857, 0.7104, 0.8906], ["O", 0.9671, 0.2956, 0.7749], ["O", 0.611, 0.3219, 0.6998], ["Pr", 0.9882, 0.7042, 0.8127], ["O", 0.1293, 0.9704, 0.6737], ["O", 0.6265, 0.3363, 0.6381], ["O", 0.8159, 0.6779, 0.6322], ["Si", 0.1719, 0.2188, 0.9451], ["Si", 0.3744, 0.5351, 0.9412], ["O", 0.6395, 0.7843, 0.876], ["O", 0.6551, 0.8464, 0.7973], ["O", 0.1382, 0.2171, 0.8633], ["O", 0.4999, 0.3865, 0.7871], ["O", 0.2584, 0.4572, 0.8343], ["Si", 0.3315, 0.0667, 0.8824], ["Si", 0.2532, 0.9756, 0.6533], ["Si", 0.7677, 0.3018, 0.944], ["Si", 0.6797, 0.3196, 0.6693], ["O", 0.682, 0.4992, 0.8898], ["Si", 0.527, 0.0945, 0.8396], ["O", 0.3697, 0.0401, 0.8503], ["O", 0.3706, 0.6796, 0.8667], ["O", 0.8866, 0.4157, 0.9243], ["Pr", 0.5349, 0.384, 0.9236], ["O", 0.2207, 0.3562, 0.7606], ["O", 0.8542, 0.8124, 0.679], ["Pr", 0.0557, 0.1674, 0.6679], ["O", 0.0461, 0.5094, 0.967], ["O", 0.556, 0.2192, 0.8174], ["O", 0.6768, 0.0278, 0.913], ["Si", 0.5206, 0.8643, 0.8016], ["O", 0.0717, 0.224, 0.9693], ["O", 0.8151, 0.8038, 0.9147], ["O", 0.2722, 0.7447, 0.7101], ["O", 0.9639, 0.6192, 0.8893], ["Si", 0.2318, 0.9595, 0.7802], ["Si", 0.5908, 0.0985, 0.8992], ["Si", 0.8019, 0.8266, 0.8812], ["O", 0.388, 0.6919, 0.6314], ["O", 0.3081, 0.1212, 0.7902], ["Si", 0.4333, 0.2515, 0.8065], ["O", 0.3914, 0.7148, 0.8113], ["Si", 0.7316, 0.0953, 0.6532], ["O", 0.4873, 0.5275, 0.9618], ["O", 0.8447, 0.2059, 0.6311], ["O", 0.6609, 0.165, 0.6711], ["Si", 0.2869, 0.6178, 0.8364], ["O", 0.6894, 0.366, 0.9633], ["O", 0.8056, 0.2019, 0.9613], ["O", 0.093, 0.5098, 0.6854], ["O", 0.5748, 0.6273, 0.7643], ["O", 0.0279, 0.5566, 0.6343], ["O", 0.0637, 0.9039, 0.7749], ["O", 0.318, 0.1228, 0.6365], ["O", 0.6858, 0.8533, 0.9567], ["Si", 0.9757, 0.9367, 0.7513], ["O", 0.3152, 0.6266, 0.9593], ["Si", 0.4743, 0.0202, 0.7486], ["O", 0.6371, 0.2286, 0.9206], ["Si", 0.9509, 0.4234, 0.7594], ["O", 0.6607, 0.7898, 0.6359], ["O", 0.8321, 0.5009, 0.8433], ["Si", 0.2187, 0.296, 0.8346], ["O", 0.5098, 0.9765, 0.7187], ["O", 0.1708, 0.3114, 0.6341], ["O", 0.8103, 0.8486, 0.7546], ["O", 0.587, 0.9721, 0.6327], ["O", 0.5047, 0.9386, 0.7735], ["Si", 0.0038, 0.8341, 0.6903], ["Si", 0.8229, 0.82, 0.9483], ["O", 0.0015, 0.4011, 0.8772], ["Si", 0.821, 0.5771, 0.8717], ["O", 0.4203, 0.0058, 0.9003], ["Si", 0.2808, 0.3777, 0.7279], ["O", 0.0912, 0.13, 0.9173], ["O", 0.683, 0.4674, 0.747], ["O", 0.8438, 0.7316, 0.8619], ["O", 0.7925, 0.7047, 0.8], ["O", 0.1035, 0.2224, 0.8086], ["O", 0.4535, 0.5724, 0.9098], ["O", 0.8021, 0.0272, 0.6709], ["O", 0.4355, 0.4006, 0.7325], ["O", 0.1545, 0.6021, 0.917], ["Si", 0.0788, 0.2392, 0.7748], ["O", 0.3921, 0.2233, 0.8931], ["Si", 0.8207, 0.8131, 0.6458], ["Si", 0.187, 0.5769, 0.7138], ["O", 0.6375, 0.1536, 0.8666], ["O", 0.5565, 0.9783, 0.8266], ["O", 0.5243, 0.9676, 0.9615], ["O", 0.294, 0.1918, 0.9591]]}, "structure_after_r2scan": {"lattice_angstrom": [[9.567, 5.524, 0.0], [-9.567, 5.524, 0.0], [0.0, 0.0, 47.096]], "sites_fractional": [["Ga", 0.0051, 0.5043, 0.5979], ["Ga", 0.1713, 0.8327, 0.5954], ["Ga", 0.9995, 0.9965, 0.5942], ["Ga", 0.167, 0.3307, 0.5973], ["Ga", 0.3369, 0.6686, 0.5951], ["Ga", 0.3314, 0.1611, 0.5982], ["Ga", 0.4998, 0.4988, 0.59], ["Ga", 0.6702, 0.8327, 0.5925], ["Ga", 0.5111, 0.0014, 0.5942], ["Ga", 0.6671, 0.3361, 0.6003], ["Ga", 0.8385, 0.6653, 0.5953], ["Ga", 0.8403, 0.1759, 0.5934], ["N", 0.1718, 0.6677, 0.5818], ["N", 0.3426, 0.0014, 0.5825], ["N", 0.1678, 0.1625, 0.5823], ["N", 0.334, 0.5001, 0.5821], ["N", 0.5054, 0.8344, 0.5806], ["N", 0.4986, 0.3303, 0.5837], ["N", 0.6684, 0.6653, 0.5811], ["N", 0.8336, 0.0024, 0.5813], ["N", 0.6685, 0.1733, 0.5825], ["N", 0.8329, 0.4965, 0.5834], ["N", 0.0037, 0.8317, 0.5813], ["N", 0.0077, 0.3414, 0.5817], ["Ga", 0.1666, 0.6665, 0.5409], ["Ga", 0.3343, 0.0003, 0.5411], ["Ga", 0.1673, 0.1664, 0.5412], ["Ga", 0.3316, 0.4996, 0.5403], ["Ga", 0.5, 0.8336, 0.5397], ["Ga", 0.4999, 0.3305, 0.5411], ["Ga", 0.668, 0.6671, 0.5395], ["Ga", 0.8339, 0.0011, 0.54], ["Ga", 0.6665, 0.1683, 0.5409], ["Ga", 0.8332, 0.4985, 0.5417], ["Ga", 0.0009, 0.8332, 0.5404], ["Ga", 0.0021, 0.3359, 0.5408], ["N", 0.0, 0.5, 0.527], ["N", 0.1667, 0.8333, 0.527], ["N", 0.0, 0.0, 0.527], ["N", 0.1667, 0.3333, 0.527], ["N", 0.3333, 0.6667, 0.527], ["N", 0.3333, 0.1667, 0.527], ["N", 0.5, 0.5, 0.527], ["N", 0.6667, 0.8333, 0.527], ["N", 0.5, 0.0, 0.527], ["N", 0.6667, 0.3333, 0.527], ["N", 0.8333, 0.6667, 0.527], ["N", 0.8333, 0.1667, 0.527], ["Ga", 0.0, 0.5, 0.4855], ["Ga", 0.1667, 0.8333, 0.4855], ["Ga", 0.0, 0.0, 0.4855], ["Ga", 0.1667, 0.3333, 0.4855], ["Ga", 0.3333, 0.6667, 0.4855], ["Ga", 0.3333, 0.1667, 0.4855], ["Ga", 0.5, 0.5, 0.4855], ["Ga", 0.6667, 0.8333, 0.4855], ["Ga", 0.5, 0.0, 0.4855], ["Ga", 0.6667, 0.3333, 0.4855], ["Ga", 0.8333, 0.6667, 0.4855], ["Ga", 0.8333, 0.1667, 0.4855], ["N", 0.1667, 0.6667, 0.4719], ["N", 0.3333, 1.0, 0.4719], ["N", 0.1667, 0.1667, 0.4719], ["N", 0.3333, 0.5, 0.4719], ["N", 0.5, 0.8333, 0.4719], ["N", 0.5, 0.3333, 0.4719], ["N", 0.6667, 0.6667, 0.4719], ["N", 0.8333, 1.0, 0.4719], ["N", 0.6667, 0.1667, 0.4719], ["N", 0.8333, 0.5, 0.4719], ["N", 0.0, 0.8333, 0.4719], ["N", 1.0, 0.3333, 0.4719], ["Ga", 0.1667, 0.6667, 0.4303], ["Ga", 0.3333, 1.0, 0.4303], ["Ga", 0.1667, 0.1667, 0.4303], ["Ga", 0.3333, 0.5, 0.4303], ["Ga", 0.5, 0.8333, 0.4303], ["Ga", 0.5, 0.3333, 0.4303], ["Ga", 0.6667, 0.6667, 0.4303], ["Ga", 0.8333, 1.0, 0.4303], ["Ga", 0.6667, 0.1667, 0.4303], ["Ga", 0.8333, 0.5, 0.4303], ["Ga", 0.0, 0.8333, 0.4303], ["Ga", 1.0, 0.3333, 0.4303], ["N", 0.0, 0.5, 0.4167], ["N", 0.1667, 0.8333, 0.4167], ["N", 0.0, 0.0, 0.4167], ["N", 0.1667, 0.3333, 0.4167], ["N", 0.3333, 0.6667, 0.4167], ["N", 0.3333, 0.1667, 0.4167], ["N", 0.5, 0.5, 0.4167], ["N", 0.6667, 0.8333, 0.4167], ["N", 0.5, 0.0, 0.4167], ["N", 0.6667, 0.3333, 0.4167], ["N", 0.8333, 0.6667, 0.4167], ["N", 0.8333, 0.1667, 0.4167], ["Ga", 0.0, 0.5, 0.3752], ["Ga", 0.1667, 0.8333, 0.3752], ["Ga", 0.0, 0.0, 0.3752], ["Ga", 0.1667, 0.3333, 0.3752], ["Ga", 0.3333, 0.6667, 0.3752], ["Ga", 0.3333, 0.1667, 0.3752], ["Ga", 0.5, 0.5, 0.3752], ["Ga", 0.6667, 0.8333, 0.3752], ["Ga", 0.5, 0.0, 0.3752], ["Ga", 0.6667, 0.3333, 0.3752], ["Ga", 0.8333, 0.6667, 0.3752], ["Ga", 0.8333, 0.1667, 0.3752], ["N", 0.1667, 0.6667, 0.3616], ["N", 0.3333, 1.0, 0.3616], ["N", 0.1667, 0.1667, 0.3616], ["N", 0.3333, 0.5, 0.3616], ["N", 0.5, 0.8333, 0.3616], ["N", 0.5, 0.3333, 0.3616], ["N", 0.6667, 0.6667, 0.3616], ["N", 0.8333, 1.0, 0.3616], ["N", 0.6667, 0.1667, 0.3616], ["N", 0.8333, 0.5, 0.3616], ["N", 0.0, 0.8333, 0.3616], ["N", 1.0, 0.3333, 0.3616], ["H", 0.3333, 1.0, 0.3399], ["H", 0.1667, 0.1667, 0.3399], ["H", 0.3333, 0.5, 0.3399], ["H", 0.5, 0.8333, 0.3399], ["H", 0.6667, 0.6667, 0.3399], ["H", 0.6667, 0.1667, 0.3399], ["H", 0.8333, 0.5, 0.3399], ["H", 0.0, 0.8333, 0.3399], ["H", 1.0, 0.3333, 0.3399], ["Ga", 0.0009, 0.502, 0.0037], ["Ga", 0.1672, 0.8291, 0.9982], ["Ga", 0.9978, 0.0017, 0.9988], ["Ga", 0.1505, 0.3199, 0.0026], ["Ga", 0.3293, 0.6605, 0.0024], ["Ga", 0.3247, 0.1688, 0.9975], ["Ga", 0.4965, 0.5024, 0.0004], ["Ga", 0.666, 0.8361, 0.0008], ["Ga", 0.5002, 0.9981, 0.9988], ["Ga", 0.6675, 0.3366, 0.0013], ["Ga", 0.8304, 0.6672, 0.9998], ["Ga", 0.832, 0.1732, 0.9986], ["N", 0.1708, 0.6697, 0.0157], ["N", 0.3332, 0.0027, 0.0105], ["N", 0.1631, 0.1591, 0.0156], ["N", 0.3241, 0.4911, 0.0136], ["N", 0.4969, 0.8287, 0.0134], ["N", 0.4963, 0.3341, 0.0121], ["N", 0.6625, 0.6685, 0.014], ["N", 0.8306, 0.004, 0.0126], ["N", 0.6612, 0.1658, 0.0138], ["N", 0.8331, 0.5043, 0.0145], ["N", 0.0015, 0.8321, 0.0126], ["N", 0.9927, 0.3319, 0.0158], ["Ga", 0.1674, 0.668, 0.0561], ["Ga", 0.3331, 0.0007, 0.0535], ["Ga", 0.1664, 0.1646, 0.0557], ["Ga", 0.3319, 0.4984, 0.0553], ["Ga", 0.5, 0.8332, 0.0552], ["Ga", 0.4987, 0.3326, 0.0544], ["Ga", 0.6665, 0.6672, 0.0553], ["Ga", 0.8339, 0.0016, 0.0545], ["Ga", 0.6662, 0.1663, 0.0548], ["Ga", 0.8332, 0.5012, 0.0556], ["Ga", 0.0009, 0.8333, 0.0541], ["Ga", 0.9985, 0.3324, 0.0561], ["N", 0.0, 0.5, 0.0687], ["N", 0.1667, 0.8333, 0.0687], ["N", 0.0, 0.0, 0.0687], ["N", 0.1667, 0.3333, 0.0687], ["N", 0.3333, 0.6667, 0.0687], ["N", 0.3333, 0.1667, 0.0687], ["N", 0.5, 0.5, 0.0687], ["N", 0.6667, 0.8333, 0.0687], ["N", 0.5, 0.0, 0.0687], ["N", 0.6667, 0.3333, 0.0687], ["N", 0.8333, 0.6667, 0.0687], ["N", 0.8333, 0.1667, 0.0687], ["Ga", 0.0, 0.5, 0.1103], ["Ga", 0.1667, 0.8333, 0.1103], ["Ga", 0.0, 0.0, 0.1103], ["Ga", 0.1667, 0.3333, 0.1103], ["Ga", 0.3333, 0.6667, 0.1103], ["Ga", 0.3333, 0.1667, 0.1103], ["Ga", 0.5, 0.5, 0.1103], ["Ga", 0.6667, 0.8333, 0.1103], ["Ga", 0.5, 0.0, 0.1103], ["Ga", 0.6667, 0.3333, 0.1103], ["Ga", 0.8333, 0.6667, 0.1103], ["Ga", 0.8333, 0.1667, 0.1103], ["N", 0.1667, 0.6667, 0.1239], ["N", 0.3333, 1.0, 0.1239], ["N", 0.1667, 0.1667, 0.1239], ["N", 0.3333, 0.5, 0.1239], ["N", 0.5, 0.8333, 0.1239], ["N", 0.5, 0.3333, 0.1239], ["N", 0.6667, 0.6667, 0.1239], ["N", 0.8333, 1.0, 0.1239], ["N", 0.6667, 0.1667, 0.1239], ["N", 0.8333, 0.5, 0.1239], ["N", 0.0, 0.8333, 0.1239], ["N", 1.0, 0.3333, 0.1239], ["Ga", 0.1667, 0.6667, 0.1654], ["Ga", 0.3333, 1.0, 0.1654], ["Ga", 0.1667, 0.1667, 0.1654], ["Ga", 0.3333, 0.5, 0.1654], ["Ga", 0.5, 0.8333, 0.1654], ["Ga", 0.5, 0.3333, 0.1654], ["Ga", 0.6667, 0.6667, 0.1654], ["Ga", 0.8333, 1.0, 0.1654], ["Ga", 0.6667, 0.1667, 0.1654], ["Ga", 0.8333, 0.5, 0.1654], ["Ga", 0.0, 0.8333, 0.1654], ["Ga", 1.0, 0.3333, 0.1654], ["N", 0.0, 0.5, 0.179], ["N", 0.1667, 0.8333, 0.179], ["N", 0.0, 0.0, 0.179], ["N", 0.1667, 0.3333, 0.179], ["N", 0.3333, 0.6667, 0.179], ["N", 0.3333, 0.1667, 0.179], ["N", 0.5, 0.5, 0.179], ["N", 0.6667, 0.8333, 0.179], ["N", 0.5, 0.0, 0.179], ["N", 0.6667, 0.3333, 0.179], ["N", 0.8333, 0.6667, 0.179], ["N", 0.8333, 0.1667, 0.179], ["Ga", 0.0, 0.5, 0.2206], ["Ga", 0.1667, 0.8333, 0.2206], ["Ga", 0.0, 0.0, 0.2206], ["Ga", 0.1667, 0.3333, 0.2206], ["Ga", 0.3333, 0.6667, 0.2206], ["Ga", 0.3333, 0.1667, 0.2206], ["Ga", 0.5, 0.5, 0.2206], ["Ga", 0.6667, 0.8333, 0.2206], ["Ga", 0.5, 0.0, 0.2206], ["Ga", 0.6667, 0.3333, 0.2206], ["Ga", 0.8333, 0.6667, 0.2206], ["Ga", 0.8333, 0.1667, 0.2206], ["N", 0.1667, 0.6667, 0.2342], ["N", 0.3333, 1.0, 0.2342], ["N", 0.1667, 0.1667, 0.2342], ["N", 0.3333, 0.5, 0.2342], ["N", 0.5, 0.8333, 0.2342], ["N", 0.5, 0.3333, 0.2342], ["N", 0.6667, 0.6667, 0.2342], ["N", 0.8333, 1.0, 0.2342], ["N", 0.6667, 0.1667, 0.2342], ["N", 0.8333, 0.5, 0.2342], ["N", 0.0, 0.8333, 0.2342], ["N", 1.0, 0.3333, 0.2342], ["H", 0.3333, 1.0, 0.2558], ["H", 0.1667, 0.1667, 0.2558], ["H", 0.3333, 0.5, 0.2558], ["H", 0.5, 0.8333, 0.2558], ["H", 0.6667, 0.6667, 0.2558], ["H", 0.6667, 0.1667, 0.2558], ["H", 0.8333, 0.5, 0.2558], ["H", 0.0, 0.8333, 0.2558], ["H", 1.0, 0.3333, 0.2558], ["O", 0.0212, 0.7086, 0.6833], ["O", 0.3107, 0.5417, 0.7163], ["O", 0.1939, 0.2709, 0.7069], ["O", 0.9426, 0.5162, 0.7861], ["O", 0.1567, 0.9957, 0.8831], ["Si", 0.0033, 0.5669, 0.6673], ["O", 0.099, 0.5448, 0.7409], ["O", 0.0198, 0.8998, 0.7227], ["O", 0.1915, 0.7885, 0.961], ["O", 0.248, 0.3842, 0.9342], ["O", 0.8481, 0.4459, 0.674], ["Pr", 0.9584, 0.3938, 0.8302], ["O", 0.1919, 0.8525, 0.6331], ["O", 0.141, 0.6227, 0.8344], ["Si", 0.5583, 0.4905, 0.7579], ["O", 0.8349, 0.3647, 0.7361], ["Si", 0.5307, 0.8191, 0.6468], ["Si", 0.4155, 0.8886, 0.696], ["Si", 0.0046, 0.5004, 0.9002], ["O", 0.9158, 0.9911, 0.8747], ["Si", 0.6796, 0.3452, 0.7324], ["O", 0.3163, 0.9887, 0.7509], ["O", 0.2332, 0.8732, 0.8037], ["O", 0.7895, 0.6762, 0.9622], ["O", 0.3693, 0.9709, 0.6741], ["O", 0.3671, 0.3114, 0.8322], ["O", 0.575, 0.2066, 0.751], ["O", 0.0286, 0.1142, 0.7554], ["Si", 0.5931, 0.9168, 0.9386], ["Si", 0.7146, 0.7706, 0.7816], ["O", 0.5075, 0.8303, 0.6797], ["O", 0.9477, 0.9639, 0.6319], ["Si", 0.0786, 0.0888, 0.8845], ["Si", 0.1652, 0.6397, 0.9501], ["O", 0.4788, 0.7931, 0.9184], ["O", 0.9616, 0.9484, 0.9614], ["Si", 0.4878, 0.71, 0.8905], ["O", 0.9786, 0.3135, 0.7749], ["O", 0.6201, 0.3343, 0.7001], ["Pr", 0.9948, 0.7188, 0.8126], ["O", 0.1335, 0.9785, 0.6744], ["O", 0.6353, 0.3451, 0.6384], ["O", 0.8194, 0.6846, 0.6327], ["Si", 0.1694, 0.222, 0.945], ["Si", 0.3723, 0.537, 0.941], ["O", 0.6411, 0.7823, 0.876], ["O", 0.6581, 0.8614, 0.7984], ["O", 0.141, 0.2195, 0.8626], ["O", 0.5138, 0.4027, 0.7869], ["O", 0.2418, 0.4627, 0.8339], ["Si", 0.3273, 0.0708, 0.884], ["Si", 0.2582, 0.9845, 0.6539], ["Si", 0.767, 0.3001, 0.9438], ["Si", 0.688, 0.3289, 0.6698], ["O", 0.6807, 0.4979, 0.8878], ["Si", 0.5231, 0.1041, 0.8405], ["O", 0.3672, 0.0543, 0.8515], ["O", 0.3735, 0.6837, 0.8668], ["O", 0.8876, 0.3997, 0.9229], ["Pr", 0.5413, 0.3918, 0.9235], ["O", 0.23, 0.3718, 0.7602], ["O", 0.8583, 0.8215, 0.6795], ["Pr", 0.0645, 0.1701, 0.6685], ["O", 0.0402, 0.5124, 0.9666], ["O", 0.5548, 0.2287, 0.8182], ["O", 0.6725, 0.0295, 0.913], ["Si", 0.5212, 0.8758, 0.8022], ["O", 0.0681, 0.2222, 0.9697], ["O", 0.8159, 0.8056, 0.9146], ["O", 0.2815, 0.7612, 0.7108], ["O", 0.9585, 0.6124, 0.8906], ["Si", 0.2386, 0.9794, 0.781], ["Si", 0.5847, 0.0999, 0.8998], ["Si", 0.8047, 0.8287, 0.881], ["O", 0.3939, 0.7019, 0.6319], ["O", 0.3104, 0.1413, 0.7909], ["Si", 0.4396, 0.27, 0.8069], ["O", 0.3938, 0.7225, 0.8111], ["Si", 0.7389, 0.1057, 0.6535], ["O", 0.4852, 0.5271, 0.9614], ["O", 0.8465, 0.2157, 0.6308], ["O", 0.6674, 0.1733, 0.6717], ["Si", 0.2889, 0.6303, 0.8366], ["O", 0.697, 0.3737, 0.963], ["O", 0.7998, 0.1976, 0.9617], ["O", 0.1084, 0.5295, 0.6844], ["O", 0.5836, 0.6435, 0.7647], ["O", 0.0292, 0.5676, 0.6339], ["O", 0.0696, 0.9204, 0.7756], ["O", 0.3188, 0.1298, 0.6366], ["O", 0.6877, 0.8569, 0.9568], ["Si", 0.9808, 0.9508, 0.7519], ["O", 0.3129, 0.628, 0.9595], ["Si", 0.4813, 0.0373, 0.7495], ["O", 0.6296, 0.2274, 0.9219], ["Si", 0.9616, 0.4399, 0.759], ["O", 0.6658, 0.7986, 0.6366], ["O", 0.8422, 0.5112, 0.842], ["Si", 0.2199, 0.3062, 0.8345], ["O", 0.5173, 0.9937, 0.7195], ["O", 0.1732, 0.3183, 0.6343], ["O", 0.8162, 0.8677, 0.7558], ["O", 0.5936, 0.9811, 0.633], ["O", 0.5091, 0.9529, 0.7741], ["Si", 0.0068, 0.8422, 0.6911], ["Si", 0.8237, 0.8222, 0.9481], ["O", 0.0115, 0.405, 0.876], ["Si", 0.8234, 0.5777, 0.871], ["O", 0.4145, 0.0053, 0.9011], ["Si", 0.2919, 0.3939, 0.7276], ["O", 0.0867, 0.1359, 0.9172], ["O", 0.6943, 0.4861, 0.7464], ["O", 0.8517, 0.7361, 0.8624], ["O", 0.7979, 0.7227, 0.8012], ["O", 0.1089, 0.2314, 0.808], ["O", 0.4511, 0.5694, 0.9095], ["O", 0.8131, 0.0406, 0.6709], ["O", 0.4462, 0.4168, 0.7326], ["O", 0.1535, 0.6007, 0.917], ["Si", 0.0882, 0.2539, 0.7742], ["O", 0.3846, 0.2247, 0.8957], ["Si", 0.8252, 0.8202, 0.6463], ["Si", 0.1988, 0.5928, 0.7133], ["O", 0.6317, 0.1601, 0.8678], ["O", 0.549, 0.9846, 0.8279], ["O", 0.521, 0.9644, 0.9616], ["O", 0.2925, 0.1968, 0.9592]]}, "definitions": "The barrier for holes is the channel's valence edge less the insulator's, and that for electrons is the insulator's conduction edge less the channel's. By our own rule, the glass's valence edge passes over one filled level for every 20 anions, which in oxides usually puts it 0.2 to 0.7 eV under the highest, and with nitrogen can put it further. Its conduction edge passes over up to as many empty levels that are spread over fewer than ten atoms.", "run_times": ["r²SCAN and HSE06 on the channel's crystal in our DFT code (4 atoms): 11 s on 16 vCPUs (Intel Xeon).", "melt, quench and vibrations of the glass with PET-MAD, 6 runs (115 atoms): 2,128 to 2,393 s each on 4 vCPUs (AMD EPYC).", "r²SCAN relaxation of the glass in our DFT code, 6 runs (115 atoms): 228 to 1,319 s each on 16 vCPUs (Intel Xeon).", "levels of the glass in our DFT code, once with HSE06 and twice with dielectric-dependent PBE0, 6 runs (115 atoms): 410 to 557 s each on 16 vCPUs (Intel Xeon).", "melt and quench of the insulator on the channel with PET-MAD, 10 runs (295 atoms): 1,626 to 1,943 s each on 16 vCPUs (AMD EPYC, Intel Xeon).", "r²SCAN relaxation of the stack in our DFT code, 10 runs (385 atoms): 667 to 1,728 s each on 16 vCPUs (Intel Xeon)."]}